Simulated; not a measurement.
{"property": "binding energies and charge levels of a defect pair", "host": "4H-SiC", "formula": "SiC", "space_group": "P6_3mc", "defect": "vanadium (V, which isn't a vacancy) on a site of Si next to an interstitial H", "symbol": "V_Si–H_i", "method": "The defects' values and the gaps are calculated by DFT, and not measured. The main ones are the hybrid HSE06's, with r²SCAN's beside them where those were obtained. The program is the DFT code, a plane-wave PAW code, at 420 eV, with one mean-value k-point in each supercell. In every functional the cell is held at r²SCAN's lattice, and the host's sites and the distances between them are r²SCAN's. At each charge r²SCAN relaxed many starts in the small cell (sites, bonds made or broken, spins and random moves), and the best of those in the main cell. HSE06 then relaxed the best few at the charges that might be stable, with further starts where a carrier might settle on one atom. In the main cell the lowest states' energies add r²SCAN's change from that k-point to a 2×2×2 mesh. Charged cells have Kumagai and Oba's correction (Phys. Rev. B 89, 195205), by our own code, with the static permittivity. Band edges are the perfect crystal's in the same functional, a hybrid's from a coarse mesh plus r²SCAN's change to a fine one, and they aren't shifted to the measured gap. As a check of the size, r²SCAN's lowest structures were relaxed again in the large cell. There is no spin–orbit coupling, dispersion term or vibrational energy. Each run's spin is collinear and fixed. Open shells with no net spin were tried only on dangling bonds in a covalent crystal, or where some moments had turned over by themselves. Holes on separate anions were mostly tried only with parallel spins, so their net spin is undecided.", "known_error": "Against 60 measured levels of pairs, most of them in Si and none a deep one in an oxide, this method's HSE06 missed by 0.09 eV on average and by at most 0.42, so close levels or spins may be in the wrong order, and 14 of the 60 came out metastable or at or beyond a band's edge. Against 18 measured binding energies HSE06 missed by 0.21 eV on average and by at most 0.74, nearly always binding too strongly. Other functionals' values weren't checked against measurements. Levels in wide-gap oxides and nitrides are probably less sure, since they move with the share of exact exchange. The large cell moved about 95% of r²SCAN's levels and bindings by 0.09 eV or less, though it tends to move a layered host's further. Searching 61 defects again, with three times the random moves, found a lower state in HSE06 for 5 of them, by 0.2 to 0.5 eV, and at 7 of 183 stable charges.", "definitions": "The two parts are nearest neighbours of their kinds of site, and an interstitial lies beside its partner or on an atom beside it. A binding energy is the separate parts' energy less the pair's, so it's positive where they attract. At a fixed charge the parts share it in the cheapest way that their counted states allow, which may leave a hole (h⁺) or an electron (e⁻) to the crystal. At a given Fermi level each has its own stable charge, and electrons come and go at that level. A neutral defect is the lowest of its neutral state and its charged ones with their carriers given to the crystal, at the band's edge or self-trapped. Each charge has the lowest sites, shape and spin that were found for it, so a level may join states on unlike sites. Levels are thermodynamic. Stable charges, structures and unlabelled values are HSE06's. A level at or just beyond an edge is of a localised state, and may lie inside the real gap, above all where HSE06's is too narrow. Another functional's values are for the same charges, from its own valence band, and may lie outside its own gap. They're left out where no such state was obtained in it, or its lowest isn't counted. A state isn't counted if a carrier has over 30% of its weight spread on the far half of the atoms, so shallow, hydrogen-like levels are missing, and such a donor or acceptor shows as charged across the gap. Nor is one in which the host breaks down at an extreme charge, by joining its anions with more holes than the parts bring or by further atoms leaving their sites, though most that have a milder charge's shape do count, as do most pairs with v_O at +2. Such states weren't searched in full. A state's energy is its cell's less the perfect cell's, with its electrons exchanged at the valence band's top and no reservoir for its atoms. Its nearest atoms are in Å from its middle. An atom's moment is the spin in its share of the cell, which can be a neighbour's dangling bond's. A small v is a vacancy.", "notes_with_values_in_HSE06_unless_they_name_another_method": [], "band_gap_eV": {"HSE06": 3.14, "r2SCAN": 2.6}, "binding_energies": {"at_fixed_charge": [{"reaction": "V_Si(+1) + H_i(+1) → V_Si–H_i(+2)", "binding_eV": {"HSE06": 0.48, "r2SCAN": 0.52, "r2SCAN_in_the_large_cell": 0.52}}, {"reaction": "V_Si(0) + H_i(+1) → V_Si–H_i(+1)", "binding_eV": {"HSE06": 0.89, "r2SCAN": 0.96, "r2SCAN_in_the_large_cell": 0.96}}, {"reaction": "V_Si(-1) + H_i(+1) → V_Si–H_i(0)", "binding_eV": {"HSE06": 1.61, "r2SCAN": 1.67, "r2SCAN_in_the_large_cell": 1.67}}, {"reaction": "V_Si(0) + H_i(-1) → V_Si–H_i(-1)", "binding_eV": {"HSE06": 0.9, "r2SCAN": 0.84, "r2SCAN_in_the_large_cell": 0.83}}, {"reaction": "V_Si(-1) + H_i(-1) → V_Si–H_i(-2)", "binding_eV": {"HSE06": 0.35, "r2SCAN": 0.35, "r2SCAN_in_the_large_cell": 0.36}}], "by_fermi_level_in_HSE06": [{"fermi_level": "the valence band's top", "reaction": "V_Si(+1) + H_i(+1) → V_Si–H_i(+2)", "binding_eV": {"HSE06": 0.48}}, {"fermi_level": "mid-gap", "reaction": "V_Si(0) + H_i(+1) + e⁻ → V_Si–H_i(0)", "binding_eV": {"HSE06": 1.22}}, {"fermi_level": "the conduction band's bottom", "reaction": "V_Si(-1) + H_i(-1) → V_Si–H_i(-2)", "binding_eV": {"HSE06": 0.35}}], "between_neutral_defects_in_HSE06": {"binding_eV": {"HSE06": 1.99}, "with_their_carriers_in_the_crystal": []}}, "stable_charges_in_HSE06": [2, 1, 0, -1, -2], "charge_transition_levels": [{"transition": "(+2/+1)", "above_valence_band_eV": {"HSE06": 0.66, "r2SCAN": 0.55, "r2SCAN_in_the_large_cell": 0.55}, "below_conduction_band_in_HSE06_eV": 2.48}, {"transition": "(+1/0)", "above_valence_band_eV": {"HSE06": 1.24, "r2SCAN": 1.05, "r2SCAN_in_the_large_cell": 1.04}, "below_conduction_band_in_HSE06_eV": 1.9}, {"transition": "(0/-1)", "above_valence_band_eV": {"HSE06": 2.29, "r2SCAN": 1.75, "r2SCAN_in_the_large_cell": 1.76}, "below_conduction_band_in_HSE06_eV": 0.85}, {"transition": "(-1/-2)", "above_valence_band_eV": {"HSE06": 2.51, "r2SCAN": 2.26, "r2SCAN_in_the_large_cell": 2.24}, "below_conduction_band_in_HSE06_eV": 0.63}], "parts_alone": {"V_Si": {"stable_charges_in_HSE06": [1, 0, -1], "charge_transition_levels": [{"transition": "(+1/0)", "above_valence_band_eV": {"HSE06": 1.08, "r2SCAN": 0.99, "r2SCAN_in_the_large_cell": 0.99}, "below_conduction_band_in_HSE06_eV": 2.06}, {"transition": "(0/-1)", "above_valence_band_eV": {"HSE06": 1.96, "r2SCAN": 1.76, "r2SCAN_in_the_large_cell": 1.76}, "below_conduction_band_in_HSE06_eV": 1.18}]}, "H_i": {"stable_charges_in_HSE06": [1, -1], "charge_transition_levels": [{"transition": "(+1/-1)", "above_valence_band_eV": {"HSE06": 1.77, "r2SCAN": 1.34, "r2SCAN_in_the_large_cell": 1.34}, "below_conduction_band_in_HSE06_eV": 1.37}], "levels_of_metastable_charges_between": [{"transition": "(+1/0)", "above_valence_band_eV": {"HSE06": 2.34, "r2SCAN": 1.88, "r2SCAN_in_the_large_cell": 1.88}, "below_conduction_band_in_HSE06_eV": 0.8}, {"transition": "(0/-1)", "above_valence_band_eV": {"HSE06": 1.2, "r2SCAN": 0.81, "r2SCAN_in_the_large_cell": 0.8}, "below_conduction_band_in_HSE06_eV": 1.94}]}}, "states": [{"method": "HSE06, with r²SCAN's change to the finer mesh in its energy", "charge": 2, "stable_for_fermi_levels_eV": [0.0, 0.66], "net_spin_μB": 0, "structure": "One H lies between the sites, with 1 C at 1.09 Å. One V lies 0.97 Å from a 4-fold site of Si, with 4 C at 1.88 to 2.04 Å, 1 H at 1.94 Å and 3 Si at 2.51 to 2.52 Å. Those two atoms are 1.94 Å apart.", "energy_eV": {"HSE06": -2289.586}, "of_which_Kumagai_Oba_correction_eV": 0.758, "nearest_atoms": ["H 0.00 0.00 0.97", "V 0.00 0.00 -0.97", "C 0.00 0.00 2.06", "C 0.00 -1.86 -0.68", "C -1.61 0.93 -0.68", "C 1.60 0.93 -0.68", "C -0.01 0.00 -3.01", "Si 0.00 1.80 2.56", "Si 1.56 -0.90 2.56", "Si -1.56 -0.90 2.55", "Si -0.01 -1.92 -2.59", "Si 1.66 0.96 -2.59", "Si -1.67 0.96 -2.60"]}, {"method": "HSE06, with r²SCAN's change to the finer mesh in its energy", "charge": 1, "stable_for_fermi_levels_eV": [0.66, 1.24], "net_spin_μB": 1, "structure": "One H lies between the sites, with 1 C at 1.09 Å. One V lies 0.83 Å from a 4-fold site of Si, with 1 H at 1.85 Å, 4 C at 1.88 to 2.19 Å and 3 Si at 2.55 to 2.62 Å. Those two atoms are 1.85 Å apart. Its largest moments, in μB, are 0.93 on V.", "energy_eV": {"HSE06": -2288.922}, "of_which_Kumagai_Oba_correction_eV": 0.221, "nearest_atoms": ["H 0.16 0.10 0.91", "V -0.16 -0.10 -0.91", "C -0.10 -0.04 1.96", "C -0.12 -1.98 -0.76", "C -1.78 0.92 -0.77", "C 1.53 0.91 -0.78", "C -0.12 -0.04 -3.10", "Si 1.46 -0.95 2.48", "Si -0.11 1.77 2.48", "Si -0.11 -1.94 -2.67", "Si -1.76 0.91 -2.65", "Si -1.67 -0.94 2.43", "Si 1.53 0.91 -2.63"], "next_state_found": {"method": "HSE06, with r²SCAN's change to the finer mesh in its energy", "higher_by_eV": {"HSE06": 0.23}, "net_spin_μB": 1, "structure": "One V lies on a 4-fold site of Si, with 1 H at 1.71 Å and 4 C at 1.89 to 2.12 Å. One H lies between the sites, with 1 C at 1.13 Å. Those two atoms are 1.71 Å apart. Its largest moments, in μB, are 0.94 on V."}}, {"method": "HSE06, with r²SCAN's change to the finer mesh in its energy", "charge": 0, "stable_for_fermi_levels_eV": [1.24, 2.29], "net_spin_μB": 2, "structure": "One H lies between the sites, with 1 C at 1.11 Å. One V lies 0.53 Å from a 4-fold site of Si, with 1 H at 1.74 Å and 5 C at 1.97 to 2.54 Å. Those two atoms are 1.74 Å apart. Its largest moments, in μB, are 1.75 on V.", "energy_eV": {"HSE06": -2287.677}, "of_which_Kumagai_Oba_correction_eV": 0, "nearest_atoms": ["H 0.30 0.17 0.80", "V -0.30 -0.17 -0.80", "C -0.21 -0.12 1.74", "C -0.26 -2.13 -0.97", "C -1.98 0.84 -0.97", "C 1.43 0.82 -0.95", "Si 1.32 -1.06 2.31", "Si -0.26 1.68 2.31", "C -0.26 -0.15 -3.31"], "next_state_found": {"method": "HSE06, with r²SCAN's change to the finer mesh in its energy", "higher_by_eV": {"HSE06": 0.16}, "net_spin_μB": 2, "structure": "One H lies between the sites, with 1 C at 1.09 Å. One V lies on a 4-fold site of Si, with 4 C at 2.01 to 2.11 Å. Those two atoms are 3.20 Å apart. Its largest moments, in μB, are 1.87 on V."}}, {"method": "HSE06, with r²SCAN's change to the finer mesh in its energy", "charge": -1, "stable_for_fermi_levels_eV": [2.29, 2.51], "net_spin_μB": 1, "structure": "One V lies on a 4-fold site of Si, with 1 H at 1.66 Å and 4 C at 1.97 to 2.08 Å. One H lies between the sites, with 1 V at 1.66 Å, 3 Si at 1.86 to 1.91 Å and 3 C at 2.22 to 2.23 Å. Those two atoms are 1.66 Å apart. Its largest moments, in μB, are 0.97 on V.", "energy_eV": {"HSE06": -2285.386}, "of_which_Kumagai_Oba_correction_eV": 0.097, "nearest_atoms": ["V 0.00 0.00 0.83", "H 0.00 0.00 -0.83", "Si 0.01 -1.72 -1.55", "Si -1.51 0.90 -1.56", "Si 1.52 0.90 -1.56", "C 0.00 -1.90 0.32", "C -1.64 0.98 0.30", "C 1.65 0.99 0.30", "C 0.00 0.02 2.90", "C -1.56 -0.88 -2.22", "C 1.57 -0.88 -2.22", "C 0.01 1.82 -2.22"], "next_state_found": {"method": "HSE06, with r²SCAN's change to the finer mesh in its energy", "higher_by_eV": {"HSE06": 0.03}, "net_spin_μB": 1, "structure": "One V lies on a 4-fold site of Si, with 1 H at 1.66 Å and 4 C at 1.96 to 2.08 Å. One H lies between the sites, with 1 V at 1.66 Å, 2 Si at 1.85 to 1.87 Å and 1 C at 2.21 Å. Those two atoms are 1.66 Å apart. Its largest moments, in μB, are 0.96 on V."}}, {"method": "HSE06, with r²SCAN's change to the finer mesh in its energy", "charge": -2, "stable_for_fermi_levels_eV": [2.51, 3.14], "net_spin_μB": 2, "structure": "One V lies on a 4-fold site of Si, with 1 H at 1.69 Å and 4 C at 2.04 to 2.10 Å. One H lies between the sites, with 1 V at 1.69 Å and 3 Si at 1.86 to 1.87 Å. Those two atoms are 1.69 Å apart. Its largest moments, in μB, are 1.80 on V.", "energy_eV": {"HSE06": -2282.878}, "of_which_Kumagai_Oba_correction_eV": 0.534, "nearest_atoms": ["V -0.69 0.40 -0.30", "H 0.69 -0.40 0.30", "Si 0.74 -0.43 2.16", "Si 2.26 0.44 -0.29", "Si 0.75 -2.17 -0.29", "C -0.81 -1.52 -1.01", "C 0.92 1.46 -1.01", "C -0.81 0.47 1.76", "C -2.42 1.39 -0.96", "C 0.77 -2.25 1.61", "C 2.33 -1.35 -0.95", "C 2.33 0.46 1.62"], "next_state_found": {"method": "HSE06, with r²SCAN's change to the finer mesh in its energy", "higher_by_eV": {"HSE06": 0.1}, "net_spin_μB": 2, "structure": "One V lies on a 4-fold site of Si, with 1 H at 1.69 Å and 4 C at 2.03 to 2.11 Å. One H lies between the sites, with 1 V at 1.69 Å and 2 Si at 1.82 to 1.83 Å. Those two atoms are 1.69 Å apart. Its largest moments, in μB, are 1.76 on V."}}], "search": {"charges_tried": [-4, -3, -2, -1, 0, 1, 2, 3, 4], "r2SCAN_relaxations_in_the_small_cell": 564, "r2SCAN_relaxations_in_the_main_cell": 58, "HSE06_relaxations": 19}, "host_crystal": {"lattice": "relaxed in r²SCAN", "primitive_cell_Å": ["3.0775 0.0000 0.0000", "-1.5388 2.6652 0.0000", "0.0000 0.0000 10.0765"], "atoms_Å": ["Si 0.0000 0.0000 10.0762", "Si 0.0000 0.0000 5.0380", "Si 0.0000 1.7768 2.5194", "Si 1.5388 0.8884 7.5577", "C 0.0000 0.0000 1.8885", "C 0.0000 0.0000 6.9268", "C 0.0000 1.7768 4.4143", "C 1.5388 0.8884 9.4526"], "static_permittivity_in_r2SCAN_xx_yy_zz": [9.7, 9.7, 10.4], "supercells": {"small": {"atoms": 96, "nearest_image_Å": 10.7}, "main": {"atoms": 160, "nearest_image_Å": 12.3, "matrix": [[0, 4, 0], [2, -1, -1], [-5, -2, 0]], "k_point": [0.188, 0.145, 0.25]}, "large": {"atoms": 320, "nearest_image_Å": 15.9}}}, "run_times": ["search of many r²SCAN relaxations, four at a time, in the small cell, 13 runs (96 to 97 atoms): 687 to 2,048 s each on 16 vCPUs (AMD EPYC).", "r²SCAN relaxation, in the main cell, 59 runs: 28 to 268 s each on 8 vCPUs (AMD EPYC, Intel Xeon).", "HSE06 band edges, in the primitive cell (8 atoms): 8 s on 32 vCPUs (AMD EPYC).", "r²SCAN band edges, in the primitive cell, 2 runs (8 atoms): 6 to 10 s each on 32 vCPUs (AMD EPYC).", "HSE06 relaxation, in the main cell, 20 runs: 5 to 15 s each on one H100.", "r²SCAN single point, in the main cell on 2×2×2 k-points, 30 runs: 35 to 92 s each on 16 vCPUs (AMD EPYC, Intel Xeon).", "r²SCAN single point, in the main cell, 12 runs: 21 to 63 s each on 8 vCPUs (AMD EPYC, Intel Xeon).", "r²SCAN relaxation, in the large cell: 31 s on 32 vCPUs (AMD EPYC).", "r²SCAN relaxation, in the large cell, 5 runs: 5 to 8 s each on one H100."]}